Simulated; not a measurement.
{"step": "CH2C(C)O* + O* → CHC(C)O* + OH*", "face": "Mo(111)", "about": "Part of a network of reactions for the thermal atomic layer deposition of Mo on itself. The slab was cut from the crystal at rev-vdW-DF2's lattice (a = 3.149 Å), and is 9.7 Å thick, with its lowest 50% of atoms held. In rev-vdW-DF2 its surface energy is 8% above that of the lowest face that was tried, (110). In rev-vdW-DF2's tests of this slab with Cl, CO and an adatom, a finer k-mesh than the energies' moved an energy of adsorption by up to 0.03 eV (1.5%), a wider cell (where the site was the same) by 0.010 eV (0.6%), and more held layers by 0.06 eV (3.7%), where the percentages are of those energies' mean size.", "method": "Plane-wave PAW DFT in our DFT code. rev-vdW-DF2 made the structures and vibrations, from starts that learned potentials proposed, and r²SCAN+rVV10, optB88-vdW and RPBE are single points on those structures. optB88-vdW is close kin to rev-vdW-DF2, so their agreement shows little, and RPBE has no dispersion, so it binds large fragments too weakly. A star marks what is adsorbed. Each fragment is alone in its cell on a clean face, where a film that grows is crowded and rough. Energies are electronic, with no zero-point energy unless they say so. The slab is Mo84, with its lowest 42 atoms held, in a cell of 1.20 nm² by 25 Å, with a dipole correction. Its k-mesh is 2×2 shifted for structures and 3×3 shifted for energies, which are extrapolated from a Gaussian smearing of 0.2 eV. Each energy had a search for lower electronic states. rev-vdW-DF2's also tested for a magnet, and the other methods have spin only where it found one. Wavenumbers are with the slab held still, so by the reduced mass the stretch of a bond to one of its atoms is too low, by up to about half where that atom is much the lighter. Reactants and products are each at their lowest found, and apart, from runs that aren't among those timed here. Atoms count as bonded within 1.22 times the sum of their covalent radii plus 0.1 Å, and hollows of different stacking aren't told apart.", "search": "The learned potential PET-MAD began 18 scans and 40 guesses with the bonds half made, and refined the lowest, which it also tried at 24 other places. Another learned potential climbed from 32 copies of the lowest tops. DFT tried 4 of the lowest paths, and a lower one may exist. Moves between sites and conformers are taken to be faster than the step. One calculator jumped between all these structures, which is the likely cause of any warning on its trajectory's energy.", "known_errors": ["Against 15 barriers of small molecules on Ru, Rh, Ir and NiAl, derived from measurements (three are those of functionals that match molecular beams, one of them RPBE), the mean absolute error was 0.41 eV (46% of the mean size) in rev-vdW-DF2, 0.50 (55%) in r²SCAN+rVV10, 0.35 (39%) in optB88-vdW and 0.16 (18%) in RPBE. On average rev-vdW-DF2 put the 7 from the gas 0.56 eV (77%) too low, the 5 splittings on the surface 0.29 eV (31%) too low and the 3 recombinations 0.28 eV (22%) too high. In rev-vdW-DF2, 29 differences between them of over 0.2 eV (0.87 on average) were 58% off, and 86% had the right sign. So rev-vdW-DF2 missed our pass mark (0.2 eV and 25%, with differences under 50% off and 85% right in sign). RPBE met it. Trends between faces are barely tested. No measured case had a halogen, a precursor or a large ligand, or was on Mo or a silicide.", "A random 162 steps were searched again on PET-MAD alone, about three times as hard and from another seed. In rev-vdW-DF2 its top was over 0.1 eV lower (about 14% of a typical barrier) in 24, and that much higher in 11. Only 10 of the lower ones were converged saddles that lead to the products, and those were at most 0.5 eV lower.", "As a test of the program alone, VASP made r²SCAN+rVV10 single points on the same structures for 1099 steps of smaller fragments without spin. Its barriers differed from our DFT code's by a mean 0.004 eV (0.6% of their mean size), and by at most 0.03."], "outcome": "The top is a saddle that was converged on DFT's forces, with a negative curvature along its mode. DFT relaxations from its two sides gave the structures before and after it. Those could stop at 0.05 eV/Å, so either may be a shelf and no true minimum.", "top_above_the_reactants_eV": {"rev-vdW-DF2": 1.3, "r²SCAN+rVV10": 1.3, "optB88-vdW": 1.36, "RPBE": 1.26, "range": "0.10 eV, 8% of their mean size (0.06 eV without RPBE)"}, "reaction_energy_eV": {"rev-vdW-DF2": 0.51, "r²SCAN+rVV10": 0.44, "optB88-vdW": 0.6, "RPBE": 0.43, "range": "0.17 eV, 34% of their mean size (0.16 eV without RPBE)", "signs": "agree"}, "rates": {"about": "By transition-state theory, at kT/h over the highest in free energy of the top and the two sides, with no tunnelling, diffusion or count of equivalent paths. Where two fragments meet, a constant is per site, and is to be multiplied by both coverages. The adsorbate's atoms vibrate harmonically on a rigid slab, with imaginary modes and those under 50 cm⁻¹ raised to that, which understates the entropy of what is loosely bound.", "°C": [200, 300, 400], "forward": {"rev-vdW-DF2_zero_point_change_to_the_top_eV": -0.15, "rev-vdW-DF2_prefactor_over_the_top_at_300_°C_per_s": "4.1e+12", "log10_rate_constant_per_s": {"rev-vdW-DF2": [0.4, 2.5, 4.0], "r²SCAN+rVV10": [0.3, 2.5, 4.0], "optB88-vdW": [-0.3, 2.0, 3.6], "RPBE": [0.8, 2.9, 4.4], "range": [1.1, 0.9, 0.8], "range_without_RPBE": [0.7, 0.5, 0.4]}}, "backward": {"rev-vdW-DF2_zero_point_change_to_the_top_eV": -0.1, "rev-vdW-DF2_prefactor_over_the_top_at_300_°C_per_s": "2.0e+12", "log10_rate_constant_per_s": {"rev-vdW-DF2": [5.1, 6.3, 7.2], "r²SCAN+rVV10": [4.3, 5.7, 6.6], "optB88-vdW": [5.3, 6.5, 7.4], "RPBE": [4.6, 6.0, 6.9], "range": [1.0, 0.8, 0.8], "range_without_RPBE": [1.0, 0.8, 0.8]}}}, "in_rev-vdW-DF2": {"apart": {"CH2C(C)O*": "C to 4 Mo; C to 1 Mo (×2); O to 2 Mo", "O*": "O to 4 Mo", "CHC(C)O*": "C to 4 Mo; C to 2 Mo; C to 3 Mo; O to 2 Mo", "OH*": "O to 2 Mo"}, "along_the_path": {"before": {"eV_against_the_top_on_the_structures_mesh": -1.19, "parting_C3–H5_Å": 1.09, "forming_H5–O7_Å": 2.93, "bonded": "C to 4 Mo; C to 2 Mo; C to 1 Mo; O to 2 Mo; O to 4 Mo"}, "top": {"eV_against_the_top_on_the_structures_mesh": 0.0, "parting_C3–H5_Å": 1.53, "forming_H5–O7_Å": 1.11, "bonded": "C to 4 Mo; C to 3 Mo; C to 1 Mo; O to 2 Mo (×2)"}, "after": {"eV_against_the_top_on_the_structures_mesh": -0.01, "parting_C3–H5_Å": 1.73, "forming_H5–O7_Å": 1.04, "bonded": "C to 4 Mo; C to 3 Mo; C to 1 Mo; O to 2 Mo (×2)"}}, "at_the_top": {"bonds_to_the_slab_Å": {"C1–Mo(s)": [2.15, 2.16, 2.25, 2.32], "C2–Mo(s)": [2.54, 2.66, 2.7], "C3–Mo(s)": [2.08], "O6–Mo(s)": [2.11, 2.19], "O7–Mo(s)": [2.05, 2.11]}, "own_bonds_Å": {"C1–C2": 1.48, "C2–C3": 1.41, "C3–H4": 1.1, "C2–O6": 1.41, "H5–O7": 1.11}, "bader_charge_e": -2.68, "bader_charges_e": {"C1": -0.92, "C2": 0.35, "C3": -0.48, "H4": 0.05, "H5": 0.49, "O6": -1.07, "O7": -1.11}, "work_function_eV": {"clean": 4.27, "with_it": 4.43}, "d_band_centre_of_the_bonded_atoms_when_clean_eV": -0.17, "largest_move_of_a_slab_atom_Å": 0.16, "wavenumbers_cm-1": "531i 188 267 279 300 320 396 435 493 508 536 591 612 794 855 910 1035 1143 1243 1398 2981", "structure_Å": "C1 0.00 0.00 0.48; C2 1.05 -0.74 1.20; C3 2.22 -0.26 1.83; H4 2.62 -0.83 2.68; H5 2.05 1.26 1.71; O6 0.76 -2.11 1.30; O7 1.77 2.23 1.24; Mo(s) 0.87 -0.14 -1.49; Mo(s) -1.80 0.36 -0.66; Mo(s) 0.05 2.22 0.12; Mo(s) -0.94 -2.08 0.04; Mo(s) 1.70 -2.63 -0.61; Mo(s) 3.33 -0.56 0.10; Mo(s) 2.57 1.87 -0.69"}}, "run_times": ["a search for a fragment's poses with the learned potential PET-MAD (90 atoms): 427 s on 16 vCPUs (AMD EPYC).", "a search for a step's saddles with the learned potential PET-MAD (91 atoms): 1,323 s on 16 vCPUs (Intel Xeon).", "rev-vdW-DF2 search for a saddle and its ends in our DFT code, with the learned potential PET-MAD choosing the steps, 2 runs (91 atoms): 895 to 1,233 s each on 16 vCPUs (AMD EPYC).", "rev-vdW-DF2 relaxation of a slab in our DFT code (84 atoms): 71 s on 16 vCPUs (Intel Xeon).", "rev-vdW-DF2 single point on a slab in our DFT code, with a search for lower electronic states, 3 runs (84 to 91 atoms): 55 to 929 s each on 16 vCPUs (AMD EPYC, Intel Xeon).", "r²SCAN+rVV10 single point on a slab in our DFT code, with a search for lower electronic states, 2 runs (84 to 91 atoms): 183 to 859 s each on 16 vCPUs (AMD EPYC, Intel Xeon).", "optB88-vdW single point on a slab in our DFT code, with a search for lower electronic states, 2 runs (84 to 91 atoms): 81 to 317 s each on 16 vCPUs (Intel Xeon).", "RPBE single point on a slab in our DFT code, with a search for lower electronic states, 2 runs (84 to 91 atoms): 108 to 168 s each on 16 vCPUs (Intel Xeon).", "searches for saddles and their ends with a learned potential, and not DFT (91 atoms): 24 s on one shared H100.", "rev-vdW-DF2 force constants of an adsorbate by finite differences in our DFT code, 2 runs (91 atoms): 669 to 751 s each on 16 vCPUs (Intel Xeon)."]}